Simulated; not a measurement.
{"formula": "Mg2AuInSe4", "space_group": "I-42m", "property": "relaxed structure and formation energy", "method": {"name": "r²SCAN+rVV10", "program": "dft", "known_error": "On compounds with a large volume per atom in our tests, it missed measured formation enthalpies by 0.06 eV per atom and volumes by 1.7% on average. Its competing phases and elements may have used any of our builds. Put on one zero, their energies agreed within 0.13 meV per atom in nine of ten, but about one magnetic run in fifty ended in another state."}, "notes": ["A learned potential took the relaxation's first steps, and DFT finished it. No distortion of lower symmetry was looked for, except any that an order of spins or orbitals brings, so the crystal may be unstable against one.", "The values with spin–orbit coupling rest on a further run, with no atom moved. All the others leave it out.", "The hull is built from a list of measured and predicted phases of these elements, in the same method. Most of those were relaxed by a learned potential and then loosely by DFT, which in a few left the potential's cell as it was.", "In our tests the cohesive energies of 22 transition metals missed by 0.4 eV per atom on average, and a compound carries its elements' errors in proportion.", "The formation energy is relative to hcp Mg, fcc Au, fcc In and trigonal Se.", "Our list of phases has no other structure of this formula, so none was compared."], "caution": "Some of these results are doubtful; see the notes after them.", "values": {"formation_energy_eV_per_atom": -0.881, "energy_above_hull_meV_per_atom": 84, "cohesive_energy_eV_per_atom": 3.49, "band_gap_eV": 1.09, "gap_is_direct": true, "least_direct_gap_eV": 1.09, "density_g_per_cm3": 5.29, "volume_Å3_per_atom": 26.54, "magnetic_order": "none", "formation_energy_with_spin_orbit_eV_per_atom": -0.874, "band_gap_with_spin_orbit_eV": 1.03, "least_direct_gap_with_spin_orbit_eV": 1.03, "dimensions_of_bonding": 3, "is_polar": false, "nearest_neighbours_Å": {"Mg–Se": 2.56, "In–Se": 2.59, "Au–Se": 2.62}, "neighbours": {"Mg": "4 Se at 2.56 Å [MgSe₄ tetrahedron]", "Au": "4 Se at 2.62 Å [AuSe₄ tetrahedron]", "In": "4 Se at 2.59 Å [InSe₄ tetrahedron]", "Se": "2 Mg at 2.56 Å, 1 In at 2.59 Å and 1 Au at 2.62 Å"}, "lowest_mixture_of_other_formulas": [{"formula": "MgIn2Se4", "space_group": "P-1", "share_of_atoms": 0.438, "formation_energy_eV_per_atom": -0.918, "structure_is_from": "the Materials Project"}, {"formula": "MgSe", "space_group": "Fm-3m", "share_of_atoms": 0.375, "formation_energy_eV_per_atom": -1.473, "structure_is_from": "the Materials Project"}, {"formula": "AuSe", "space_group": "C2/m", "share_of_atoms": 0.125, "formation_energy_eV_per_atom": -0.088, "structure_is_from": "the Materials Project"}, {"formula": "Au", "share_of_atoms": 0.062}], "energy_above_that_mixture_meV_per_atom": 84}, "structure": {"cell": {"a": 6.027, "c": 11.69}, "sites": [["Mg", "4d", 0, 0.5, 0.25], ["Au", "2a", 0, 0, 0], ["In", "2b", 0, 0, 0.5], ["Se", "8i", 0.2478, 0.2478, 0.3719]], "relaxed_in": "r²SCAN+rVV10", "before_relaxation": {"source": "a calculated one from the Alexandria database", "space_group": "I-42m", "cell": {"a": 6.104, "c": 11.895}, "sites": [["Mg", "4d", 0, 0.5, 0.25], ["Au", "2a", 0, 0, 0], ["In", "2b", 0, 0, 0.5], ["Se", "8i", 0.2486, 0.2486, 0.3717]]}}, "notes_on_the_results": {"notes": ["Through its 4 Se, Mg shares corners with 4 Mg (Mg–Se–Mg 112°), 4 Au and 4 In. Through its 4 Se, Au shares corners with 8 Mg and 4 In. Through its 4 Se, In shares corners with 8 Mg and 4 Au.", "No moments survive from a start with parallel spins.", "The band gap is direct, at Γ.", "At its size, the gap in r²SCAN+rVV10 is typically 20 to 40% too narrow, by our tests, and can be under half the real one."]}, "run_times": {"relaxation_and_ground_state": ["The learned potential PET-MAD, first guess at the structure, which DFT may not use (8 atoms): 20 s on 4 vCPUs (AMD EPYC).", "r²SCAN+rVV10 single point, 3 runs (8 atoms): from 8 s (32 k-points) to 15 s (200 k-points) on 4 vCPUs (AMD EPYC), summing to 37 s.", "r²SCAN+rVV10 relaxation (8 atoms, 75 k-points, 4 steps): 15 s on 4 vCPUs (AMD EPYC).", "r²SCAN+rVV10 single point with band energies, 2 runs (8 atoms, 75 k-points): 9 s (bands at 3 k-points) and 20 s (bands at 49 k-points) on 4 vCPUs (AMD EPYC).", "r²SCAN+rVV10+SOC single point with band energies (8 atoms, 32 k-points, bands at 8 k-points): 23 s on 4 vCPUs (AMD EPYC).", "Together these used 8.3 vCPU-minutes."]}}